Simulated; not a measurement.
{"formula": "Li2InSbI6", "space_group": "R-3", "property": "orbital make-up of the electronic states", "method": {"name": "r²SCAN+rVV10, with Löwdin's projections of the states", "program": "our DFT code", "known_error": "In our tests on 61 crystals, our DFT code and VASP agreed within 0.05 eV on a centre and 1 point on a share nine times in ten, but another choice of orbitals often changes a share by 10 to 60% of itself, and typically moves a centre by 0.1 eV, or by 0.3 for an early metal's d and 0.7 for a metal's p."}, "notes": ["Our DFT code projects the states on free atoms' orbitals, made orthogonal by Löwdin's method, and our own script averages over energy, so counts and shares are approximate.", "A shell's centre is the mean energy of the middle 80% of its filled states, over all its element's atoms, and its marks are the means around their 10% and 90% points. Its count includes its share of the bonds, so a formally empty shell has one too.", "Energies are from the valence-band top, and states are counted down to −17 eV. A shell may have gaps between its marks, so its centre is a mean and needn't be a level. Weight in a distant band can pull a mark far out, and the centre too.", "The shares of the highest filled and the lowest empty state are means over any states that are degenerate with them. Those within 0.3 eV can differ, since a flatter band nearby can outweigh that state.", "The rest of the states lies in shells that aren't named, such as most elements' outer s, or in no orbital, as between the atoms. Most metals' empty p shells aren't projected on, so their neighbours' counts and shares take in part of that weight.", "These states are calculated without spin–orbit coupling, which would split I 5p, In 5p and Sb 5p.", "The remaining notes are on the crystal's structure and ground state.", "The gap of a halide in r²SCAN+rVV10 is typically 25 to 35% too narrow, by our tests.", "With spin–orbit coupling a gap in r²SCAN+rVV10 is usually too narrow, so it needn't be nearer the real one than the gap without."], "values": {"filled_shells": {"In 5s": {"electrons_per_atom": 1.9, "centre_eV": -3.26, "lower_mark_eV": -5.3, "upper_mark_eV": -0.7}, "In 5p": {"electrons_per_atom": 1.0, "centre_eV": null, "lower_mark_eV": null, "upper_mark_eV": -2.1}, "Sb 5s": {"electrons_per_atom": 2.0, "centre_eV": -8.98, "lower_mark_eV": -13.0, "upper_mark_eV": -1.6}, "Sb 5p": {"electrons_per_atom": 2.4, "centre_eV": null, "lower_mark_eV": null, "upper_mark_eV": -2.9}, "I 5p": {"electrons_per_atom": 5.4, "centre_eV": -2.62, "lower_mark_eV": -4.4, "upper_mark_eV": -1.5}}, "shares_within_0.3_eV_of_the_valence_band_top_percent": {"I 5p": 57, "In 5s": 27, "Sb 5s": 9, "Sb 5p": 3, "In 5p": 2, "the rest": 3}, "shares_within_0.3_eV_of_the_conduction_band_bottom_percent": {"Sb 5p": 46, "I 5p": 23, "In 5p": 21, "the rest": 10}, "shares_of_the_highest_filled_state_percent": {"I 5p": 60, "In 5s": 28, "Sb 5s": 10, "the rest": 2}, "shares_of_the_lowest_empty_state_percent": {"Sb 5p": 45, "In 5p": 26, "I 5p": 19, "the rest": 10}}, "structure": {"cell": {"a": 7.441, "c": 23.564}, "sites": [["Li", "6c", 0, 0, 0.1673], ["In", "3a", 0, 0, 0], ["Sb", "3b", 0, 0, 0.5], ["I", "18f", -0.0043, 0.3238, 0.7602]], "relaxed_in": "r²SCAN+rVV10", "starting_structure": "a calculated one from the Alexandria database"}, "ground_state": {"method": "r²SCAN+rVV10", "program": "our DFT code", "energy_above_hull_meV_per_atom": 72, "magnetic_order": "none"}, "notes_on_the_results": {"notes": ["Part of In 5p lies far down, among the s bands, which pull its lower mark down to −12.9 eV, and can pull its centre too, which comes out at −4.81 eV, so neither is given as a value.", "Part of Sb 5p lies far down, among the s bands, which pull its lower mark down to −10.7 eV, and can pull its centre too, which comes out at −4.74 eV, so neither is given as a value."]}, "run_times": {"this_property": ["Our DFT code, r²SCAN+rVV10 single point with density of states (10 atoms, 4×4×4 k-mesh, 9×9×9 k-mesh for the density of states): 17 s on 16 vCPUs (AMD EPYC)."]}}